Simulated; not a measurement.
{"material": "amorphous SiO₂/largely crystalline HfO₂ with an oxide layer of 75% Cs and 25% Pb", "family": "dipole layers between amorphous silica and largely crystalline hafnia", "design": {"dopant": "Cs", "codopant": "Pb", "share": 25}, "added_cations_1e14_per_cm2": {"Cs": 5.44, "Pb": 1.81}, "method": "Learned potentials made this structure. NEP89 quenched the two films, and PET-MAD relaxed them, and then, with every mass set to 25 u, melted the middle of the stack at 5000 K, held it at 3200 K for 4.5 ps, cooled it to 1400 K in 9 ps and then to 100 K, and relaxed it. r²SCAN at 500 eV (PAW, Γ point, dipole correction) then relaxed it for up to 12 steps, towards 0.12 eV/Å. Atoms tagged 0 stayed where the potentials put them, and those tagged 2 moved as one body. The undoped stacks' and crystalline oxides' values were calculated beforehand in the DFT code, with the same PAW files. A threshold shift is the vacuum step of a blank, which is the same stack with a layer of HfO₂, less this stack's.", "check_against_measurements": "This method missed its check: for six elements, differences between mean shifts were 0.32 V off, where 0.25 was allowed and predicting no change gives 0.44. That supports a large change's direction, and not its size. The other quantities are unchecked. No measured shift was compared for Cs. No measured shift was compared for Pb.", "limits": "There is no silicon channel, gate metal or fixed charge, and the layer was put at the interface by hand. The potentials have no explicit long-range electrostatics. PET-MAD's energies favour large dipoles more than r²SCAN's do, so it probably exaggerates differences between layers. The slab's free faces can set its gap. The melt's height is fixed by an assumed volume for each oxide, which the added thickness mostly repeats.", "note": "This is one small glass. Its step scatters from glass to glass by 0.6 to 1.2 V, depending on the layer, so only the mean of many is a prediction. A state's shares are as the DFT code divides it among the atoms, and another division would give other shares.", "zero_of_the_shifts": "The blank only adds HfO₂ to HfO₂, which should shift nothing, yet its vacuum step lies 0.26 ± 0.05 V from that of the stack with no layer, for an unknown cause. So the zero of these shifts is unsure by about that much, and those from the blank were mostly more negative than the measured ones.", "threshold_shift_of_all_cells_V": {"mean": -2.036, "standard_error": 0.105, "cells": 127, "mean_from_the_stack_with_no_layer": -1.767}, "r2SCAN": {"vacuum_step_hafnia_less_silica_eV": 1.385, "slab_gap_eV": 1.904, "highest_filled_state_shares": {"O": 0.9, "Si": 0.0, "Hf": 0.05, "Cs": 0.05, "Pb": 0.0}, "lowest_empty_state_shares": {"O": 0.27, "Si": 0.0, "Hf": 0.01, "Cs": 0.14, "Pb": 0.59}, "threshold_shift_V": -2.615, "largest_force_left_eV_per_angstrom": 0.522, "dopants": {"Cs": {"effective_coordination_number": 4.52, "oxygen_bond_angstrom": 2.995, "share_of_its_oxygens_on_Si": 0.41, "share_of_its_oxygens_on_Hf": 0.55}, "Pb": {"effective_coordination_number": 2.17, "oxygen_bond_angstrom": 2.094, "share_of_its_oxygens_on_Si": 0.2, "share_of_its_oxygens_on_Hf": 0.6}}, "Si_O_Si_bridges": 47, "oxygens_on_one_Si": 2, "O_O_bonds": 0}, "structure_from_the_learned_potentials": {"cell_angstrom": [10.5, 10.5, 30.0], "elements": "O Si O O Si Si O O O O O Si O Si O Si O O Si O O O O Si Si O Si O Si O Si O O O Si Si O O Si O O O Si O Si O Si Si Si O O O Si Si O O O Si O O O O O O O Si O O O O O O O O O Hf Hf O O O O O O O O Hf O O O O O O O Hf O O O O O O Hf Hf O O O O Hf O Hf Hf O O O Hf Hf O O O O Hf O O O Hf O Hf O O O Hf Hf Hf O Hf O Hf O Hf Hf Hf Hf O O Hf O Cs Cs Cs Pb O O Cs Pb O Cs Cs O", "tags": "1000001100100110001011011011110010101011100100010011000011100010000010102122111222221221122212122111122111111221111212211121222222222211112211111111111111111", "positions_angstrom": [[8.406, 9.461, 9.492], [5.124, 1.172, 6.091], [5.323, 3.706, 8.429], [8.865, 1.651, 5.794], [7.66, 2.62, 6.313], [10.136, 1.412, 6.764], [7.54, 1.691, 12.294], [3.703, 0.489, 10.215], [8.237, 4.099, 6.061], [4.528, 6.225, 8.435], [0.182, 8.591, 12.126], [8.641, 9.618, 7.921], [7.549, 8.554, 5.07], [3.48, 0.955, 11.744], [1.356, 2.613, 9.766], [0.167, 6.698, 8.455], [8.772, 8.165, 7.219], [3.753, 8.69, 8.896], [2.864, 9.973, 9.261], [9.89, 0.076, 7.643], [9.844, 4.27, 10.009], [4.953, 1.018, 12.444], [0.75, 8.021, 7.659], [9.751, 7.474, 11.416], [1.751, 9.043, 11.81], [2.434, 0.303, 7.955], [7.297, 8.775, 10.435], [8.158, 7.825, 11.436], [2.277, 3.509, 10.732], [3.335, 4.369, 9.868], [5.025, 7.752, 8.48], [9.002, 6.321, 5.251], [6.113, 1.836, 10.162], [10.246, 2.674, 7.793], [9.176, 1.824, 12.084], [6.013, 2.256, 8.626], [9.977, 0.894, 13.031], [3.163, 4.462, 7.032], [10.262, 2.775, 9.432], [3.003, 2.51, 11.786], [6.547, 9.915, 11.266], [3.552, 1.296, 5.711], [1.809, 5.321, 6.73], [2.404, 10.458, 12.469], [9.44, 5.14, 6.279], [1.423, 5.681, 8.283], [2.34, 0.419, 6.345], [10.212, 4.571, 11.576], [8.935, 7.883, 5.611], [7.305, 10.165, 7.197], [1.687, 9.393, 10.21], [9.505, 3.44, 12.477], [4.047, 4.688, 8.424], [1.264, 8.144, 6.11], [5.156, 1.198, 7.729], [0.493, 4.634, 6.009], [6.2, 7.892, 9.619], [6.32, 0.996, 11.537], [9.449, 1.76, 10.414], [9.471, 5.82, 7.757], [0.996, 1.225, 5.94], [10.416, 8.448, 5.206], [9.833, 6.027, 12.18], [2.024, 6.709, 5.863], [6.22, 2.295, 5.601], [6.49, 9.203, 6.148], [7.465, 2.416, 7.917], [5.609, 8.139, 7.004], [10.268, 7.169, 9.921], [2.268, 9.375, 5.823], [1.35, 4.481, 11.661], [5.518, 10.246, 5.414], [4.452, 5.047, 24.88], [0.322, 5.039, 21.29], [6.936, 10.296, 23.113], [8.411, 3.296, 24.5], [9.35, 6.795, 20.765], [5.568, 8.543, 21.192], [2.806, 3.521, 19.161], [1.686, 3.293, 23.114], [4.454, 8.545, 24.877], [6.933, 3.297, 23.117], [9.659, 3.304, 22.912], [4.454, 1.546, 24.877], [5.564, 5.074, 21.175], [5.821, 5.047, 23.407], [4.412, 10.298, 22.92], [1.854, 1.545, 17.284], [2.816, 10.055, 19.156], [1.686, 6.793, 23.116], [2.012, 1.541, 24.927], [9.706, 1.548, 24.866], [5.436, 6.866, 19.206], [0.573, 5.043, 23.399], [8.05, 10.455, 19.192], [7.266, 8.547, 24.928], [2.011, 5.04, 24.929], [0.303, 1.552, 21.178], [0.302, 3.403, 19.225], [5.537, 1.55, 21.323], [1.609, 1.572, 19.17], [0.576, 8.542, 23.397], [4.408, 6.798, 22.922], [8.032, 3.203, 19.194], [2.732, 6.796, 19.243], [6.64, 5.128, 17.436], [6.842, 1.564, 19.764], [0.25, 6.772, 19.266], [6.872, 8.617, 19.432], [0.576, 1.542, 23.396], [7.267, 1.545, 24.927], [5.523, 3.185, 19.3], [6.807, 8.553, 17.403], [9.472, 10.352, 20.758], [4.139, 3.299, 20.764], [2.012, 8.544, 24.928], [0.305, 10.214, 19.216], [6.935, 6.796, 23.118], [1.689, 10.293, 23.111], [1.602, 5.076, 19.74], [7.962, 6.773, 19.268], [8.275, 1.562, 21.166], [9.705, 5.048, 24.873], [9.462, 3.262, 20.767], [9.706, 8.544, 24.868], [8.412, 6.794, 24.501], [4.406, 3.301, 22.922], [9.659, 6.797, 22.912], [7.264, 5.046, 24.93], [3.157, 3.292, 24.506], [8.413, 10.294, 24.498], [5.824, 1.545, 23.406], [9.662, 10.296, 22.912], [3.159, 10.292, 24.504], [0.323, 8.551, 21.278], [6.83, 4.99, 19.475], [3.02, 8.518, 21.146], [4.189, 6.815, 20.799], [3.158, 6.792, 24.506], [5.824, 8.546, 23.405], [4.151, 10.278, 20.759], [3.036, 5.076, 21.152], [8.332, 4.995, 20.962], [1.586, 8.517, 19.716], [3.346, 5.236, 14.261], [4.236, 3.537, 16.61], [9.256, 10.115, 16.539], [5.104, 5.809, 12.053], [1.96, 6.688, 14.166], [8.346, 8.606, 20.92], [5.54, 10.417, 19.293], [4.167, 10.288, 16.701], [5.5, 6.89, 16.932], [3.071, 1.54, 20.729], [1.356, 2.353, 14.461], [9.412, 5.025, 16.935], [2.678, 7.836, 12.323]]}, "structure_after_r2SCAN": {"cell_angstrom": [10.5, 10.5, 30.0], "elements": "O Si O O Si Si O O O O O Si O Si O Si O O Si O O O O Si Si O Si O Si O Si O O O Si Si O O Si O O O Si O Si O Si Si Si O O O Si Si O O O Si O O O O O O O Si O O O O O O O O O Hf Hf O O O O O O O O Hf O O O O O O O Hf O O O O O O Hf Hf O O O O Hf O Hf Hf O O O Hf Hf O O O O Hf O O O Hf O Hf O O O Hf Hf Hf O Hf O Hf O Hf Hf Hf Hf O O Hf O Cs Cs Cs Pb O O Cs Pb O Cs Cs O", "tags": "1000001100100110001011011011110010101011100100010011000011100010000010102122111222221221122212122111122111111221111212211121222222222211112211111111111111111", "positions_angstrom": [[8.403, 9.471, 9.485], [5.124, 1.172, 6.091], [5.323, 3.706, 8.429], [8.865, 1.651, 5.794], [7.66, 2.62, 6.313], [10.136, 1.412, 6.764], [7.567, 1.594, 12.302], [3.677, 0.515, 10.215], [8.237, 4.099, 6.061], [4.528, 6.225, 8.435], [0.241, 8.541, 12.162], [8.641, 9.618, 7.921], [7.549, 8.554, 5.07], [3.46, 0.969, 11.759], [1.329, 2.593, 9.783], [0.167, 6.698, 8.455], [8.772, 8.165, 7.219], [3.753, 8.69, 8.896], [2.858, 9.975, 9.277], [9.89, 0.076, 7.643], [9.861, 4.308, 9.965], [4.961, 1.031, 12.41], [0.75, 8.021, 7.659], [9.779, 7.472, 11.429], [1.803, 9.029, 11.824], [2.434, 0.303, 7.955], [7.307, 8.765, 10.429], [8.188, 7.86, 11.44], [2.257, 3.498, 10.738], [3.304, 4.349, 9.836], [5.025, 7.752, 8.48], [9.002, 6.321, 5.251], [6.138, 1.838, 10.153], [10.246, 2.674, 7.793], [9.184, 1.833, 11.985], [6.013, 2.256, 8.626], [10.152, 0.916, 12.774], [3.163, 4.462, 7.032], [10.25, 2.802, 9.418], [3.014, 2.531, 11.787], [6.504, 9.892, 11.227], [3.552, 1.296, 5.711], [1.809, 5.321, 6.73], [2.412, 10.461, 12.47], [9.44, 5.14, 6.279], [1.423, 5.681, 8.283], [2.34, 0.419, 6.345], [10.197, 4.582, 11.552], [8.935, 7.883, 5.611], [7.305, 10.165, 7.197], [1.683, 9.386, 10.214], [9.411, 3.453, 12.381], [4.047, 4.688, 8.424], [1.264, 8.144, 6.11], [5.156, 1.198, 7.729], [0.493, 4.634, 6.009], [6.22, 7.88, 9.594], [6.326, 0.974, 11.518], [9.341, 1.802, 10.302], [9.471, 5.82, 7.757], [0.996, 1.225, 5.94], [10.416, 8.448, 5.206], [9.788, 6.019, 12.161], [2.024, 6.709, 5.863], [6.22, 2.295, 5.601], [6.49, 9.203, 6.148], [7.465, 2.416, 7.917], [5.609, 8.139, 7.004], [10.265, 7.18, 9.913], [2.268, 9.375, 5.823], [1.327, 4.478, 11.636], [5.518, 10.246, 5.414], [5.317, 4.988, 23.69], [1.179, 4.978, 20.069], [7.801, 10.237, 21.923], [9.276, 3.238, 23.31], [10.211, 6.731, 19.6], [6.428, 8.487, 20.007], [3.645, 3.411, 18.032], [2.551, 3.234, 21.924], [5.319, 8.486, 23.687], [7.798, 3.238, 21.927], [10.524, 3.246, 21.722], [5.319, 1.487, 23.687], [6.414, 5.014, 19.982], [6.686, 4.988, 22.217], [5.276, 10.239, 21.73], [2.827, 1.417, 16.207], [3.679, 10.009, 18.029], [2.551, 6.734, 21.926], [2.877, 1.482, 23.737], [10.571, 1.49, 23.676], [6.271, 6.829, 18.038], [1.438, 4.985, 22.209], [8.907, 10.373, 18.02], [8.131, 8.489, 23.738], [2.876, 4.982, 23.739], [1.178, 1.507, 19.95], [1.136, 3.372, 17.958], [6.412, 1.484, 20.125], [2.514, 1.466, 18.094], [1.441, 8.483, 22.207], [5.273, 6.74, 21.732], [8.871, 3.155, 17.992], [3.58, 6.735, 17.994], [7.37, 5.078, 16.267], [7.707, 1.502, 18.586], [1.083, 6.737, 18.06], [7.728, 8.562, 18.304], [1.441, 1.484, 22.206], [8.132, 1.486, 23.737], [6.365, 3.116, 18.121], [7.67, 8.422, 16.231], [10.33, 10.29, 19.583], [4.994, 3.238, 19.604], [2.877, 8.486, 23.738], [1.168, 10.139, 18.045], [7.8, 6.737, 21.928], [2.554, 10.235, 21.921], [2.442, 5.0, 18.519], [8.796, 6.706, 18.117], [9.15, 1.511, 19.957], [10.57, 4.99, 23.683], [10.33, 3.216, 19.542], [10.571, 8.486, 23.678], [9.277, 6.736, 23.311], [5.271, 3.243, 21.732], [10.524, 6.738, 21.722], [8.129, 4.987, 23.74], [4.022, 3.233, 23.316], [9.278, 10.236, 23.308], [6.688, 1.487, 22.216], [10.527, 10.238, 21.722], [4.024, 10.234, 23.314], [1.172, 8.483, 20.086], [7.676, 4.891, 18.328], [3.871, 8.434, 19.965], [5.015, 6.746, 19.629], [4.023, 6.733, 23.316], [6.689, 8.488, 22.215], [5.03, 10.206, 19.601], [3.876, 5.029, 19.939], [9.184, 4.926, 19.78], [2.442, 8.456, 18.544], [3.301, 5.371, 14.22], [5.043, 3.423, 15.523], [10.128, 9.865, 15.495], [5.05, 5.848, 11.983], [2.887, 7.261, 14.613], [9.197, 8.543, 19.756], [6.408, 10.342, 18.108], [5.054, 10.259, 15.562], [6.265, 6.854, 15.84], [3.944, 1.466, 19.618], [1.313, 2.834, 14.571], [10.008, 5.788, 15.716], [2.792, 7.879, 12.299]]}, "run_times": ["melt and quench of 2 cells with the learned potential PET-MAD, 64 runs (157 atoms): 2,016 to 4,639 s each on 4 vCPUs (AMD EPYC, Intel Xeon).", "r²SCAN relaxation, 127 runs (157 atoms): 111 to 1,214 s each on 16 vCPUs (AMD EPYC, Intel Xeon).", "HSE06 single point, 4 runs (157 atoms): 427 to 659 s each on 16 vCPUs (AMD EPYC)."]}